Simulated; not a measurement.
{"series": "The ions of Ir(OH)X, in the gas", "what_changes": "the ligand X", "about": "These values are gathered from the members' own records, and the series may have further members that aren't given here. A pair of members is compared in the methods that have both. The methods disagree on it if two put it in opposite orders, each by more than any stated margin, and it's otherwise too close to tell if one is within that margin. Signs are counted likewise. A percentage is null where the mean size is within the margin. Agreement between methods doesn't show that they're right.", "quantities": [{"quantity": "the vertical ionisation energy, in eV", "methods_and_checks": ["Single points in PySCF, in a triple-zeta basis with diffuse functions (quadruple zeta for CCSD(T)), on ωB97X-D3(BJ) structures, with a shared spin–orbit shift and, unless the value is vertical, zero-point energy. A member may never have been made. The check that follows covers only the members that are marked as within it. On 24 measured vertical ionisation energies of transition metals' compounds (d⁰ and d¹⁰ halides and oxides, metallocenes and two carbonyls), ωB97M-V is off by a mean of 0.22 eV (2.3%), which passes the limit of 5% that was set beforehand, as do its trends."], "members": [{"member": "IrCl(OH) (X = Cl)", "note": "The lowest state of IrCl(OH)⁺ at the neutral's structure differs from the neutral's by more than one electron's orbital, so a spectrum's first strong band may be another's.", "ωB97M-V": 9.74, "PBE0-D3(BJ)": 9.48, "r²SCAN-D4": 9.43, "B2GP-PLYP-D3(BJ)": 9.6, "CCSD(T)": 9.68}, {"member": "Ir(OH)2 (X = OH, hydroxo)", "note": "In the reference determinant of B2GP-PLYP-D3(BJ), Ir(OH)2⁺ at the neutral's structure is a mixture of spins (⟨S²⟩ is 2.16, against 2.00 for a pure triplet), which makes B2GP-PLYP-D3(BJ) less sure. The quartet of Ir(OH)2 lies too close to its doublet to be sure of its spin. Its own record has more doubts.", "ωB97M-V": 9.07, "PBE0-D3(BJ)": 9.01, "r²SCAN-D4": 9.03, "B2GP-PLYP-D3(BJ)": 9.03, "CCSD(T)": 9.07}], "agreement": {"margin": 0.05, "all methods": {"on_each_member's_sign": {"agree": 2, "disagree": 0}, "on_each_pair's_order": {"agree": 1, "disagree": 0}}, "PBE0-D3(BJ) against ωB97M-V": {"on_each_member's_sign": {"agree": 2, "disagree": 0}, "on_each_pair's_order": {"agree": 1, "disagree": 0}, "mean_difference": -0.16, "mean_absolute_difference_as_percent_of_the_mean_size": 1.7, "mean_absolute_difference_in_changes_between_members_as_percent_of_their_mean_size": 29.9}, "r²SCAN-D4 against ωB97M-V": {"on_each_member's_sign": {"agree": 2, "disagree": 0}, "on_each_pair's_order": {"agree": 1, "disagree": 0}, "mean_difference": -0.175, "mean_absolute_difference_as_percent_of_the_mean_size": 1.9, "mean_absolute_difference_in_changes_between_members_as_percent_of_their_mean_size": 40.3}, "B2GP-PLYP-D3(BJ) against ωB97M-V": {"on_each_member's_sign": {"agree": 2, "disagree": 0}, "on_each_pair's_order": {"agree": 1, "disagree": 0}, "mean_difference": -0.09, "mean_absolute_difference_as_percent_of_the_mean_size": 1.0, "mean_absolute_difference_in_changes_between_members_as_percent_of_their_mean_size": 14.9}, "CCSD(T) against ωB97M-V": {"on_each_member's_sign": {"agree": 2, "disagree": 0}, "on_each_pair's_order": {"agree": 1, "disagree": 0}, "mean_difference": -0.03, "mean_absolute_difference_as_percent_of_the_mean_size": 0.3, "mean_absolute_difference_in_changes_between_members_as_percent_of_their_mean_size": 9.0}}}, {"quantity": "the adiabatic ionisation energy, in eV", "methods_and_checks": ["Single points in PySCF, in a triple-zeta basis with diffuse functions (quadruple zeta for CCSD(T)), on ωB97X-D3(BJ) structures, with a shared spin–orbit shift and, unless the value is vertical, zero-point energy. A member may never have been made. Each ion has the lowest form that any start reached. Other isomers weren't searched for, and may lie lower. The check that follows covers only the members that are marked as within it. On 23 measured adiabatic ionisation energies of transition metals' compounds (small oxides, carbonyls, Cp compounds and three monofluorides), ωB97M-V is off by a mean of 0.22 eV (2.9%), which passes the limit of 5% that was set beforehand, as do its trends."], "members": [{"member": "IrCl(OH) (X = Cl)", "note": "The methods disagree on the spin of IrCl(OH)⁺: the quintet is lower in PBE0-D3(BJ), by up to 0.07 eV. The relaxed IrCl(OH)⁺ is taken as the singlet in every method. The triplet of IrCl(OH)⁺ lies too close to its singlet to be sure of its spin. Its own record has more doubts.", "ωB97M-V": 9.5, "PBE0-D3(BJ)": 9.36, "r²SCAN-D4": 9.18, "B2GP-PLYP-D3(BJ)": 9.36, "CCSD(T)": 9.38}, {"member": "Ir(OH)2 (X = OH, hydroxo)", "note": "The quartet of Ir(OH)2 lies too close to its doublet to be sure of its spin. In ωB97M-V, Ir(OH)2 is a mixture of spins (⟨S²⟩ is 0.94, against 0.75 for a pure doublet), and no energy is corrected for that.", "ωB97M-V": 8.63, "PBE0-D3(BJ)": 8.61, "r²SCAN-D4": 8.57, "B2GP-PLYP-D3(BJ)": 8.34, "CCSD(T)": 8.46}], "agreement": {"margin": 0.05, "all methods": {"on_each_member's_sign": {"agree": 2, "disagree": 0}, "on_each_pair's_order": {"agree": 1, "disagree": 0}}, "PBE0-D3(BJ) against ωB97M-V": {"on_each_member's_sign": {"agree": 2, "disagree": 0}, "on_each_pair's_order": {"agree": 1, "disagree": 0}, "mean_difference": -0.08, "mean_absolute_difference_as_percent_of_the_mean_size": 0.9, "mean_absolute_difference_in_changes_between_members_as_percent_of_their_mean_size": 13.8}, "r²SCAN-D4 against ωB97M-V": {"on_each_member's_sign": {"agree": 2, "disagree": 0}, "on_each_pair's_order": {"agree": 1, "disagree": 0}, "mean_difference": -0.19, "mean_absolute_difference_as_percent_of_the_mean_size": 2.1, "mean_absolute_difference_in_changes_between_members_as_percent_of_their_mean_size": 29.9}, "B2GP-PLYP-D3(BJ) against ωB97M-V": {"on_each_member's_sign": {"agree": 2, "disagree": 0}, "on_each_pair's_order": {"agree": 1, "disagree": 0}, "mean_difference": -0.215, "mean_absolute_difference_as_percent_of_the_mean_size": 2.4, "mean_absolute_difference_in_changes_between_members_as_percent_of_their_mean_size": 17.2}, "CCSD(T) against ωB97M-V": {"on_each_member's_sign": {"agree": 2, "disagree": 0}, "on_each_pair's_order": {"agree": 1, "disagree": 0}, "mean_difference": -0.145, "mean_absolute_difference_as_percent_of_the_mean_size": 1.6, "mean_absolute_difference_in_changes_between_members_as_percent_of_their_mean_size": 5.7}}}, {"quantity": "the adiabatic electron affinity, in eV", "methods_and_checks": ["Single points in PySCF, in a triple-zeta basis with diffuse functions (quadruple zeta for CCSD(T)), on ωB97X-D3(BJ) structures, with a shared spin–orbit shift and, unless the value is vertical, zero-point energy. A member may never have been made. Each ion has the lowest form that any start reached. Other isomers weren't searched for, and may lie lower. The check that follows covers only the members that are marked as within it. On 36 measured adiabatic electron affinities of transition metals' compounds (mostly oxides and carbonyls, with only two halides), ωB97M-V is off by a mean of 0.20 eV (9.8%), which passes the limit of 12% that was set beforehand, as do its trends."], "members": [{"member": "IrCl(OH) (X = Cl)", "ωB97M-V": 2.46, "PBE0-D3(BJ)": 2.4, "r²SCAN-D4": 2.36, "B2GP-PLYP-D3(BJ)": 2.53, "CCSD(T)": 2.58}, {"member": "Ir(OH)2 (X = OH, hydroxo)", "note": "The quartet of Ir(OH)2 lies too close to its doublet to be sure of its spin. In ωB97M-V, Ir(OH)2 is a mixture of spins (⟨S²⟩ is 0.94, against 0.75 for a pure doublet), and no energy is corrected for that.", "ωB97M-V": 1.88, "PBE0-D3(BJ)": 1.84, "r²SCAN-D4": 1.74, "B2GP-PLYP-D3(BJ)": 1.99, "CCSD(T)": 2.0}], "agreement": {"margin": 0.05, "all methods": {"on_each_member's_sign": {"agree": 2, "disagree": 0}, "on_each_pair's_order": {"agree": 1, "disagree": 0}}, "PBE0-D3(BJ) against ωB97M-V": {"on_each_member's_sign": {"agree": 2, "disagree": 0}, "on_each_pair's_order": {"agree": 1, "disagree": 0}, "mean_difference": -0.05, "mean_absolute_difference_as_percent_of_the_mean_size": 2.3, "mean_absolute_difference_in_changes_between_members_as_percent_of_their_mean_size": 3.4}, "r²SCAN-D4 against ωB97M-V": {"on_each_member's_sign": {"agree": 2, "disagree": 0}, "on_each_pair's_order": {"agree": 1, "disagree": 0}, "mean_difference": -0.12, "mean_absolute_difference_as_percent_of_the_mean_size": 5.5, "mean_absolute_difference_in_changes_between_members_as_percent_of_their_mean_size": 6.9}, "B2GP-PLYP-D3(BJ) against ωB97M-V": {"on_each_member's_sign": {"agree": 2, "disagree": 0}, "on_each_pair's_order": {"agree": 1, "disagree": 0}, "mean_difference": 0.09, "mean_absolute_difference_as_percent_of_the_mean_size": 4.1, "mean_absolute_difference_in_changes_between_members_as_percent_of_their_mean_size": 6.9}, "CCSD(T) against ωB97M-V": {"on_each_member's_sign": {"agree": 2, "disagree": 0}, "on_each_pair's_order": {"agree": 1, "disagree": 0}, "mean_difference": 0.12, "mean_absolute_difference_as_percent_of_the_mean_size": 5.5, "mean_absolute_difference_in_changes_between_members_as_percent_of_their_mean_size": 0.0}}}, {"quantity": "the peak of the total cross section for ionisation by electrons, in Å²", "methods_and_checks": ["The binary-encounter-Bethe (BEB) model, on PySCF's Hartree–Fock orbitals with its threshold moved to DFT's ionisation energy, or on G₀W₀'s levels from ωB97X-D3(BJ). Both have core potentials beyond Ne. On 1 measured peak cross section of a transition metal's compound, BEB on Hartree–Fock's levels is off by 0.30 Å² (2.0%), but that is too few to judge."], "members": [{"member": "IrCl(OH) (X = Cl)", "BEB on Hartree–Fock's levels": 9.62, "BEB on G₀W₀'s levels": 11.6}, {"member": "Ir(OH)2 (X = OH, hydroxo)", "note": "The quartet of Ir(OH)2 lies too close to its doublet to be sure of its spin. In ωB97M-V, Ir(OH)2 is a mixture of spins (⟨S²⟩ is 0.94, against 0.75 for a pure doublet), and no energy is corrected for that.", "BEB on Hartree–Fock's levels": 8.9, "BEB on G₀W₀'s levels": 11.0}], "agreement": {"BEB on G₀W₀'s levels against BEB on Hartree–Fock's levels": {"on_each_member's_sign": {"agree": 2, "disagree": 0}, "on_each_pair's_order": {"agree": 1, "disagree": 0}, "mean_difference": 2.04, "mean_absolute_difference_as_percent_of_the_mean_size": 22.0, "mean_absolute_difference_in_changes_between_members_as_percent_of_their_mean_size": 16.7}}}, {"quantity": "the mean static electronic polarisability, in Å³", "methods_and_checks": ["ωB97M-V without its VV10 term, in PySCF, with all electrons in x2c-TZVPPall and diffuse functions. The polarisability is the electronic part alone, from the dipole in small static fields. The check that follows covers only the members that are marked as within it. On 16 measured polarisabilities (of hydrides, halides, three metallocenes and OsO4), ωB97M-V is off by a mean of 0.31 Å³ (3.6%), which passes the limit of 6% that was set beforehand, as do its trends."], "members": [{"member": "IrCl(OH) (X = Cl)", "ωB97M-V": 8.71}, {"member": "Ir(OH)2 (X = OH, hydroxo)", "note": "The quartet of Ir(OH)2 lies too close to its doublet to be sure of its spin. In ωB97M-V, Ir(OH)2 is a mixture of spins (⟨S²⟩ is 0.94, against 0.75 for a pure doublet), and no energy is corrected for that.", "ωB97M-V": 7.26}]}]}